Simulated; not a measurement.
{"formula": "PbCrO4", "space_group": "P2_1/c", "property": "the band gap in LAK, TASK, mTASK or HLE17, semilocal stand-ins for a hybrid", "method": {"name": "a meta-GGA made for gaps, starting from the crystal as relaxed in r²SCAN", "program": "VASP 6.6.1", "settings": {"functional": "mTASK"}, "run_in": "mTASK", "in_general": "Each meta-GGA is self-consistent on the ground state's structure and magnetic order, without spin–orbit coupling. Against measured gaps, our mean signed errors for s–p semiconductors and for insulators over 4.5 eV were: TASK +0.1 and −0.5 eV, mTASK +0.4 and +0.5, LAK −0.2 and −2.4, HLE17 −0.3 and −1.7, and r²SCAN −0.6 and −2.5. All were low for oxides with empty d shells, and TASK averaged −0.7 in oxides and fluorides. VASP gives the levels, and our own scripts find the band edges. Any check in GPAW calls Libxc through a wrapper of our own for LAK and HLE17, and makes some of its PAW files afresh.", "caveats": ["With Tl, Pb or Bi, mTASK's gaps lay 1.0 eV over the measured ones on average in our six tests, partly for want of spin–orbit coupling."]}, "notes": ["With Tl, Pb or Bi, mTASK's gaps lay 1.0 eV over the measured ones on average in our six tests, partly for want of spin–orbit coupling."], "values": {"band_gap_in_mTASK_in_eV": 2.44, "excess_of_the_least_direct_gap_over_the_band_gap_in_mTASK_in_eV": 0.07}, "structure": {"cell": {"a": 6.805, "b": 7.437, "c": 8.741, "beta": 127.18}, "sites": [["Pb", "4e", 0.1803, 0.1406, 0.2825], ["Cr", "4e", 0.3206, 0.6649, 0.2013], ["O", "4e", 0.1437, 0.6556, 0.6267], ["O", "4e", 0.1936, 0.509, 0.2486], ["O", "4e", 0.3472, 0.5995, 0.0333], ["O", "4e", 0.3983, 0.2113, 0.1125]], "relaxed_in": "r²SCAN", "starting_structure": "a measured one from the Crystallography Open Database"}, "notes_on_the_results": {"notes": ["Band gap in mTASK, by VASP, on the structure that r²SCAN gave: 2.44 eV, indirect, from a point near k = (0.45, 0, −0.28) to the zone-boundary point k = (0.5, 0, 0). At their nearest, the two edges' k-points lie 0.29 Å⁻¹ apart. The least direct gap is 2.51 eV, at a point near k = (0.48, 0.01, −0.18). Here k is in the reciprocal axes of the conventional cell.", "Band gap in r²SCAN itself, by our DFT code in the ground state: 2.06 eV, indirect, from a point near k = (0.45, 0, −0.29) to the zone-boundary point k = (0.5, 0, 0)."]}, "run_times": {"this_calculation": ["VASP, mTASK ground state and band-edge search (24 atoms, 36 k-points): 39 min on 16 vCPUs (AMD EPYC)."]}}